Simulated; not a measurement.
{"formula": "NaMg3(HAsO4)2(AsO4)", "space_group": "C2/c", "property": "electric field gradients and quadrupole couplings", "method": {"name": "r²SCAN", "program": "dft", "known_error": "In our tests on 74 crystals, 83 quadrupole couplings of various elements lay typically 10% from the measured ones, and within 25% four times in five, though small ones can be far off."}, "notes": ["The gradients are for atoms at rest. Vzz is the tensor's principal value of largest size. A coupling is the size of eQVzz/h, for the isotope's tabulated quadrupole moment Q (Stone, IAEA, INDC(NDS)-0833, 2021). A site's number counts its element's sites in the structure's order.", "Our tests had no ²H. Where water or a CH₃, NH₃ or NH₄ group turns, a measured coupling is an average, and can be far smaller.", "The remaining notes are on the crystal's structure and ground state.", "The gap in r²SCAN is typically 20 to 30% too narrow, by our tests."], "caution": "Some of these results are doubtful; see the notes after them.", "values": {"sites": {"Na": {"Vzz_1e21_V_per_m2": 1.89, "asymmetry": 0.48, "isotope": "23Na", "quadrupole_coupling_size_MHz": 4.74, "highest_NQR_line_MHz": 2.46}, "Mg1": {"Vzz_1e21_V_per_m2": -0.6, "asymmetry": 0.89, "isotope": "25Mg", "quadrupole_coupling_size_MHz": 2.9, "highest_NQR_line_MHz": 0.78}, "Mg2": {"Vzz_1e21_V_per_m2": 0.65, "asymmetry": 0.3, "isotope": "25Mg", "quadrupole_coupling_size_MHz": 3.14, "highest_NQR_line_MHz": 0.927}, "H": {"Vzz_1e21_V_per_m2": 1.25, "asymmetry": 0.41, "isotope": "2H", "quadrupole_coupling_size_MHz": 0.086, "highest_NQR_line_MHz": 0.073}, "As1": {"Vzz_1e21_V_per_m2": -1.35, "asymmetry": 0.65, "Vzz_axis": "at 81° to its shortest bond (to O)", "isotope": "75As", "quadrupole_coupling_size_MHz": 10.2, "highest_NQR_line_MHz": 5.42}, "As2": {"Vzz_1e21_V_per_m2": 6.91, "asymmetry": 0.41, "Vzz_axis": "towards a neighbouring O", "isotope": "75As", "quadrupole_coupling_size_MHz": 52.0, "highest_NQR_line_MHz": 26.7}, "O1": {"Vzz_1e21_V_per_m2": 13.2, "asymmetry": 0.24, "isotope": "17O", "quadrupole_coupling_size_MHz": 8.14, "highest_NQR_line_MHz": 2.42}, "O2": {"Vzz_1e21_V_per_m2": 12.9, "asymmetry": 0.37, "isotope": "17O", "quadrupole_coupling_size_MHz": 7.96, "highest_NQR_line_MHz": 2.33}, "O3": {"Vzz_1e21_V_per_m2": -12.4, "asymmetry": 0.89, "isotope": "17O", "quadrupole_coupling_size_MHz": 7.65, "highest_NQR_line_MHz": 2.06}, "O4": {"Vzz_1e21_V_per_m2": 13.1, "asymmetry": 0.18, "isotope": "17O", "quadrupole_coupling_size_MHz": 8.1, "highest_NQR_line_MHz": 2.42}, "O5": {"Vzz_1e21_V_per_m2": 13.4, "asymmetry": 0.23, "isotope": "17O", "quadrupole_coupling_size_MHz": 8.27, "highest_NQR_line_MHz": 2.45}, "O6": {"Vzz_1e21_V_per_m2": 13.5, "asymmetry": 0.25, "isotope": "17O", "quadrupole_coupling_size_MHz": 8.37, "highest_NQR_line_MHz": 2.48}}}, "structure": {"cell": {"a": 11.958, "b": 12.318, "c": 6.752, "beta": 112.6}, "sites": [["Na", "4e", 0, 0.0275, 0.25], ["Mg", "4e", 0, 0.7233, 0.25], ["Mg", "8f", 0.2079, 0.1609, 0.6184], ["H", "8f", 0.1131, 0.5082, 0.305], ["As", "4e", 0, 0.3134, 0.25], ["As", "8f", 0.218, 0.1149, 0.1113], ["O", "8f", 0.0346, 0.2351, 0.4733], ["O", "8f", 0.1172, 0.3958, 0.2714], ["O", "8f", 0.1292, 0.4071, 0.8343], ["O", "8f", 0.1477, 0.0045, 0.5917], ["O", "8f", 0.155, 0.1789, 0.8744], ["O", "8f", 0.2124, 0.1862, 0.3175]], "relaxed_in": "r²SCAN", "starting_structure": "a calculated one from the Materials Cloud three-dimensional crystals database, as copied in the data set Massive Atomic Diversity"}, "ground_state": {"method": "r²SCAN", "program": "dft", "energy_above_hull_meV_per_atom": 0, "magnetic_order": "none"}, "notes_on_the_results": {"notes": ["By Löwdin's projections, As1's p orbital along the axis of Vzz holds 0.68 electrons, and the two across it 0.66 each on average; As2's p orbital along the axis of Vzz holds 0.66 electrons, and the two across it 0.66 each on average. These counts move charge from anions to cations, so they compare only between sites with like neighbours, and to about 0.03 electron. In our tests an imbalance of under 0.2 electron followed the gradient poorly.", "Where the asymmetry is near 1, Vzz's sign and axis say little."]}, "run_times": {"this_property": ["r²SCAN single point with electric field gradients (42 atoms, 90 k-points): 16 s on 16 vCPUs (AMD EPYC).", "r²SCAN single point (42 atoms, 90 k-points): 25 s on 16 vCPUs (AMD EPYC).", "Together these used 11 vCPU-minutes."]}}